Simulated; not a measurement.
{"material": "amorphous SiO₂/largely crystalline HfO₂ with an oxide layer of 75% Pb and 25% V", "family": "dipole layers between amorphous silica and largely crystalline hafnia", "design": {"dopant": "Pb", "codopant": "V", "share": 25}, "added_cations_1e14_per_cm2": {"Pb": 5.44, "V": 1.81}, "method": "Learned potentials made this structure. NEP89 quenched the two films, and PET-MAD relaxed them, and then, with every mass set to 25 u, melted the middle of the stack at 5000 K, held it at 3200 K for 4.5 ps, cooled it to 1400 K in 9 ps and then to 100 K, and relaxed it. r²SCAN at 500 eV (PAW, Γ point, dipole correction) then relaxed it for up to 12 steps, towards 0.12 eV/Å. Atoms tagged 0 stayed where the potentials put them, and those tagged 2 moved as one body. The undoped stacks' and crystalline oxides' values were calculated beforehand in the DFT code, with the same PAW files. A threshold shift is the vacuum step of a blank, which is the same stack with a layer of HfO₂, less this stack's.", "check_against_measurements": "This method missed its check: for six elements, differences between mean shifts were 0.32 V off, where 0.25 was allowed and predicting no change gives 0.44. That supports a large change's direction, and not its size. The other quantities are unchecked. No measured shift was compared for Pb. No measured shift was compared for V.", "limits": "There is no silicon channel, gate metal or fixed charge, and the layer was put at the interface by hand. The potentials have no explicit long-range electrostatics. PET-MAD's energies favour large dipoles more than r²SCAN's do, so it probably exaggerates differences between layers. The slab's free faces can set its gap. The melt's height is fixed by an assumed volume for each oxide, which the added thickness mostly repeats.", "note": "This is one small glass. Its step scatters from glass to glass by 0.6 to 1.2 V, depending on the layer, so only the mean of many is a prediction. A state's shares are as the DFT code divides it among the atoms, and another division would give other shares.", "zero_of_the_shifts": "The blank only adds HfO₂ to HfO₂, which should shift nothing, yet its vacuum step lies 0.26 ± 0.05 V from that of the stack with no layer, for an unknown cause. So the zero of these shifts is unsure by about that much, and those from the blank were mostly more negative than the measured ones.", "threshold_shift_of_all_cells_V": {"mean": -0.784, "standard_error": 0.07, "cells": 127, "mean_from_the_stack_with_no_layer": -0.523}, "r2SCAN": {"vacuum_step_hafnia_less_silica_eV": 1.185, "slab_gap_eV": 1.542, "highest_filled_state_shares": {"Si": 0.0, "O": 0.96, "Hf": 0.04, "Pb": 0.0, "V": 0.0}, "lowest_empty_state_shares": {"Si": 0.0, "O": 0.28, "Hf": 0.02, "Pb": 0.02, "V": 0.68}, "threshold_shift_V": -1.582, "largest_force_left_eV_per_angstrom": 0.087, "dopants": {"Pb": {"effective_coordination_number": 3.29, "oxygen_bond_angstrom": 2.316, "share_of_its_oxygens_on_Si": 0.67, "share_of_its_oxygens_on_Hf": 0.47}, "V": {"effective_coordination_number": 3.78, "oxygen_bond_angstrom": 1.708, "share_of_its_oxygens_on_Si": 0.12, "share_of_its_oxygens_on_Hf": 0.88}}, "Si_O_Si_bridges": 40, "oxygens_on_one_Si": 16, "O_O_bonds": 0}, "structure_from_the_learned_potentials": {"cell_angstrom": [10.5, 10.5, 31.0], "elements": "Si O O Si Si Si Si O O Si Si O Si O O O O O O Si O O Si O O O O Si O Si O Si O O O O O O Si O O O Si O Si O Si Si O Si O Si Si O O Si O O O O O O O Si O Si O O O O O O O O O O Hf O O O O O O Hf Hf O Hf Hf Hf Hf O Hf O O Hf Hf Hf O O O O O O Hf Hf O O O O O O O Hf O O Hf O O O O O Hf O Hf O O O O O O O Hf O Hf O Hf Hf O O O Hf O Hf Hf O Pb Pb O O V O V Pb Pb O Pb O Pb O O O O O", "tags": "1110011111001010100011011001101010001010101110000111001010011011011101011112112112111111121112112111212211211121221112212111221212211211211122111111111111111111111", "positions_angstrom": [[5.688, 5.059, 18.273], [4.92, 4.915, 10.486], [3.668, 7.864, 11.46], [3.596, 3.694, 6.751], [5.059, 10.08, 8.571], [7.897, 3.948, 12.446], [2.884, 6.56, 12.032], [9.083, 0.11, 12.31], [0.131, 5.058, 14.535], [0.733, 8.256, 13.213], [6.963, 6.134, 8.338], [6.933, 4.547, 8.629], [9.566, 9.561, 11.209], [4.485, 0.013, 5.36], [6.24, 4.154, 12.728], [4.47, 0.942, 7.874], [8.781, 3.601, 16.273], [0.477, 1.61, 8.018], [4.698, 9.013, 7.423], [1.615, 8.083, 7.21], [4.062, 5.65, 12.769], [10.32, 5.846, 9.473], [4.222, 6.594, 6.704], [0.071, 4.11, 11.536], [7.983, 3.735, 10.847], [10.227, 4.294, 7.36], [6.672, 10.283, 8.737], [4.504, 9.083, 12.194], [0.622, 2.549, 15.311], [5.058, 1.201, 6.357], [8.535, 5.333, 12.946], [3.952, 9.093, 5.959], [9.946, 10.371, 9.838], [4.401, 7.62, 5.423], [2.312, 8.982, 6.0], [0.42, 6.954, 7.137], [1.923, 7.127, 13.204], [8.428, 6.353, 7.636], [4.451, 3.474, 9.832], [5.656, 6.439, 7.446], [0.493, 8.903, 11.733], [4.059, 3.789, 8.298], [1.321, 3.956, 14.868], [3.461, 2.689, 10.862], [7.225, 3.25, 9.519], [4.502, 2.638, 5.907], [7.608, 0.792, 7.838], [0.862, 3.185, 7.835], [8.03, 2.126, 8.71], [6.958, 7.846, 11.015], [8.699, 0.588, 15.612], [0.803, 4.862, 10.356], [9.959, 5.845, 7.876], [2.048, 3.235, 6.735], [8.489, 8.351, 11.056], [10.395, 0.1, 8.272], [6.777, 7.197, 9.555], [1.39, 3.783, 9.262], [3.802, 5.15, 6.102], [4.275, 9.85, 9.917], [3.68, 10.498, 12.362], [8.996, 0.065, 7.409], [2.116, 3.522, 13.508], [5.436, 5.362, 11.944], [0.916, 9.347, 8.01], [9.419, 6.012, 14.105], [5.806, 2.568, 9.888], [6.051, 9.066, 11.619], [6.688, 1.162, 6.522], [2.062, 5.777, 10.903], [2.917, 7.122, 7.618], [6.45, 6.615, 11.989], [0.977, 0.578, 21.279], [1.436, 3.378, 21.016], [9.449, 2.5, 20.675], [6.695, 0.158, 25.64], [8.756, 5.319, 17.178], [8.626, 4.269, 18.898], [8.624, 5.935, 24.0], [0.86, 8.333, 21.062], [10.398, 5.636, 20.588], [9.889, 3.894, 23.258], [6.382, 1.347, 20.662], [7.499, 2.862, 19.965], [10.41, 7.447, 19.467], [6.629, 5.305, 17.007], [10.084, 0.438, 19.683], [5.009, 6.697, 21.164], [0.153, 2.238, 22.344], [5.222, 5.735, 24.509], [9.046, 7.452, 21.825], [5.638, 2.291, 22.51], [3.811, 5.092, 20.842], [3.535, 9.326, 24.468], [5.742, 9.96, 20.862], [10.249, 5.897, 22.664], [7.561, 7.513, 23.293], [6.654, 3.75, 21.411], [2.242, 4.667, 15.944], [0.281, 2.118, 18.36], [6.607, 4.736, 25.483], [1.924, 7.392, 18.975], [0.327, 7.436, 23.763], [5.455, 9.777, 24.449], [2.683, 8.83, 20.361], [6.366, 8.267, 21.728], [7.368, 2.601, 23.55], [3.389, 7.579, 22.01], [5.706, 3.55, 18.857], [3.945, 2.529, 21.267], [1.946, 2.398, 23.384], [2.273, 10.215, 18.873], [2.699, 0.47, 23.212], [6.02, 7.805, 24.62], [7.075, 9.307, 19.233], [3.073, 8.962, 15.082], [3.777, 10.213, 21.56], [6.34, 0.19, 22.832], [4.58, 4.022, 23.486], [3.268, 2.155, 18.032], [3.468, 6.466, 25.011], [2.864, 3.997, 22.483], [10.182, 9.26, 18.657], [9.708, 1.971, 16.642], [8.503, 9.192, 23.911], [9.847, 0.726, 23.355], [1.963, 4.382, 18.75], [8.859, 2.322, 25.589], [4.591, 8.636, 13.805], [1.795, 5.561, 22.977], [4.415, 1.212, 24.036], [0.171, 3.916, 19.518], [8.36, 1.323, 18.398], [8.137, 0.851, 24.47], [6.271, 8.056, 17.052], [10.094, 9.272, 22.549], [8.261, 3.978, 24.684], [4.898, 0.204, 18.795], [4.627, 8.28, 19.825], [6.06, 6.047, 22.733], [2.418, 7.594, 23.767], [1.413, 9.525, 23.516], [3.603, 3.521, 19.533], [2.259, 5.977, 17.461], [3.587, 10.449, 16.265], [7.528, 0.662, 13.715], [4.004, 2.464, 13.102], [2.995, 7.435, 16.207], [8.409, 7.13, 18.45], [6.829, 7.773, 18.616], [1.285, 9.328, 14.279], [3.48, 0.491, 17.964], [6.904, 0.218, 17.221], [6.08, 6.652, 15.191], [8.48, 2.682, 13.232], [0.238, 2.185, 12.558], [6.148, 6.182, 19.41], [2.538, 0.492, 10.455], [9.885, 7.484, 13.619], [0.122, 5.904, 17.765], [8.427, 6.335, 15.361], [4.136, 5.3, 18.006], [8.976, 10.125, 21.034]]}, "structure_after_r2SCAN": {"cell_angstrom": [10.5, 10.5, 31.0], "elements": "Si O O Si Si Si Si O O Si Si O Si O O O O O O Si O O Si O O O O Si O Si O Si O O O O O O Si O O O Si O Si O Si Si O Si O Si Si O O Si O O O O O O O Si O Si O O O O O O O O O O Hf O O O O O O Hf Hf O Hf Hf Hf Hf O Hf O O Hf Hf Hf O O O O O O Hf Hf O O O O O O O Hf O O Hf O O O O O Hf O Hf O O O O O O O Hf O Hf O Hf Hf O O O Hf O Hf Hf O Pb Pb O O V O V Pb Pb O Pb O Pb O O O O O", "tags": "1110011111001010100011011001101010001010101110000111001010011011011101011112112112111111121112112111212211211121221112212111221212211211211122111111111111111111111", "positions_angstrom": [[5.647, 4.983, 18.328], [4.926, 4.919, 10.474], [3.639, 7.884, 11.499], [3.596, 3.694, 6.751], [5.059, 10.08, 8.571], [7.884, 3.963, 12.451], [2.864, 6.562, 12.04], [9.051, 0.15, 12.293], [0.097, 5.026, 14.524], [0.712, 8.233, 13.266], [6.963, 6.134, 8.338], [6.933, 4.547, 8.629], [9.556, 9.575, 11.23], [4.485, 0.013, 5.36], [6.224, 4.157, 12.719], [4.47, 0.942, 7.874], [8.822, 3.59, 16.338], [0.477, 1.61, 8.018], [4.698, 9.013, 7.423], [1.615, 8.083, 7.21], [4.046, 5.644, 12.753], [10.319, 5.84, 9.47], [4.222, 6.594, 6.704], [0.072, 4.103, 11.537], [7.977, 3.74, 10.85], [10.227, 4.294, 7.36], [6.672, 10.283, 8.737], [4.497, 9.082, 12.246], [0.576, 2.508, 15.278], [5.058, 1.201, 6.357], [8.515, 5.35, 12.952], [3.952, 9.093, 5.959], [9.962, 10.358, 9.842], [4.401, 7.62, 5.423], [2.312, 8.982, 6.0], [0.42, 6.954, 7.137], [1.885, 7.089, 13.21], [8.428, 6.353, 7.636], [4.448, 3.476, 9.839], [5.656, 6.439, 7.446], [0.463, 8.918, 11.8], [4.059, 3.789, 8.298], [1.282, 3.934, 14.892], [3.464, 2.698, 10.873], [7.222, 3.25, 9.524], [4.502, 2.638, 5.907], [7.608, 0.792, 7.838], [0.862, 3.185, 7.835], [8.03, 2.126, 8.71], [6.948, 7.852, 11.016], [8.66, 0.601, 15.602], [0.802, 4.859, 10.361], [9.959, 5.845, 7.876], [2.048, 3.235, 6.735], [8.476, 8.368, 11.065], [10.395, 0.1, 8.272], [6.782, 7.208, 9.545], [1.39, 3.783, 9.262], [3.802, 5.15, 6.102], [4.263, 9.84, 9.901], [3.699, 10.512, 12.364], [8.996, 0.065, 7.409], [2.107, 3.528, 13.534], [5.426, 5.365, 11.939], [0.916, 9.347, 8.01], [9.38, 5.996, 14.151], [5.803, 2.566, 9.882], [6.031, 9.062, 11.628], [6.688, 1.162, 6.522], [2.06, 5.787, 10.888], [2.917, 7.122, 7.618], [6.438, 6.614, 11.968], [0.966, 0.542, 21.319], [1.4, 3.319, 21.074], [9.418, 2.419, 20.718], [6.662, 0.085, 25.69], [8.727, 5.294, 17.267], [8.594, 4.224, 18.956], [8.592, 5.861, 24.05], [0.845, 8.293, 21.1], [10.378, 5.589, 20.629], [9.856, 3.821, 23.308], [6.362, 1.287, 20.723], [7.466, 2.807, 20.03], [10.384, 7.408, 19.524], [6.592, 5.204, 17.052], [10.084, 0.376, 19.737], [4.993, 6.614, 21.221], [0.115, 2.17, 22.407], [5.19, 5.661, 24.559], [9.023, 7.385, 21.89], [5.602, 2.229, 22.574], [3.784, 5.02, 20.904], [3.502, 9.253, 24.518], [5.73, 9.902, 20.926], [10.215, 5.822, 22.722], [7.528, 7.439, 23.343], [6.64, 3.698, 21.472], [2.17, 4.629, 15.999], [0.274, 2.071, 18.389], [6.574, 4.663, 25.533], [1.914, 7.348, 19.017], [0.294, 7.362, 23.813], [5.422, 9.704, 24.499], [2.68, 8.743, 20.411], [6.356, 8.187, 21.755], [7.336, 2.528, 23.6], [3.373, 7.509, 22.051], [5.667, 3.481, 18.924], [3.905, 2.462, 21.325], [1.914, 2.324, 23.434], [2.262, 10.169, 18.943], [2.666, 0.396, 23.262], [5.988, 7.732, 24.67], [7.046, 9.282, 19.264], [3.075, 8.897, 15.152], [3.756, 10.138, 21.603], [6.307, 0.117, 22.882], [4.548, 3.948, 23.536], [3.241, 2.116, 18.064], [3.435, 6.393, 25.061], [2.827, 3.924, 22.55], [10.153, 9.202, 18.684], [9.697, 1.934, 16.69], [8.47, 9.119, 23.961], [9.814, 0.653, 23.405], [1.928, 4.342, 18.812], [8.827, 2.248, 25.639], [4.589, 8.637, 13.847], [1.763, 5.487, 23.027], [4.382, 1.139, 24.086], [0.142, 3.859, 19.589], [8.345, 1.281, 18.406], [8.104, 0.777, 24.52], [6.229, 7.984, 17.116], [10.062, 9.198, 22.616], [8.228, 3.904, 24.734], [4.884, 0.176, 18.834], [4.646, 8.213, 19.852], [6.022, 5.975, 22.784], [2.385, 7.52, 23.817], [1.381, 9.451, 23.566], [3.566, 3.458, 19.601], [2.231, 5.924, 17.532], [3.558, 10.391, 16.328], [7.504, 0.686, 13.736], [3.989, 2.468, 13.144], [3.041, 7.355, 16.245], [8.337, 7.079, 18.558], [6.751, 7.736, 18.7], [1.289, 9.277, 14.347], [3.453, 0.452, 18.023], [6.869, 0.172, 17.264], [6.024, 6.571, 15.305], [8.464, 2.703, 13.244], [0.22, 2.188, 12.62], [6.109, 6.103, 19.454], [2.548, 0.498, 10.479], [9.861, 7.474, 13.688], [0.087, 5.897, 17.811], [8.389, 6.287, 15.413], [4.101, 5.236, 18.049], [8.972, 10.052, 21.072]]}, "run_times": ["melt and quench of 2 cells with the learned potential PET-MAD, 64 runs (163 atoms): 3,244 to 5,828 s each on 4 vCPUs (AMD EPYC, Intel Xeon).", "r²SCAN relaxation, 127 runs (163 atoms): 108 to 819 s each on 16 vCPUs (AMD EPYC, Intel Xeon).", "HSE06 single point, 4 runs (163 atoms): 756 to 891 s each on 16 vCPUs (AMD EPYC)."]}